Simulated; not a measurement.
{"defect": "a vacancy of Si", "place": "7.4 Å into the Si from interface 1, the (001) interface of Si₀.₇₅Ge₀.₂₅ under Si", "stack": "Si on Si₀.₇₅Ge₀.₂₅(001)", "series": ["the vacancy at site 180 in a stack of Si₀.₇₅Ge₀.₂₅ on Si(001), and in stacks of the same bonding, by the lattice in the plane"], "model": "The clean cell has 240 atoms and is 12.3 × 12.3 Å in the plane. It repeats 16 Å of Si₀.₇₅Ge₀.₂₅ and 16 Å of Si, with no vacuum. The cell is a coherent (001) superlattice of 16 Å of Si₀.₇₅Ge₀.₂₅ and 16 Å of Si, with Si₀.₇₅Ge₀.₂₅'s r²SCAN lattice constant in the plane (a = 5.495 Å). The Si is stretched by 0.9%. The alloy is quasi-random, with nearly its mean composition in each plane, and its band edges are those of a small cell that was chosen to match larger random ones'. It was built from the ideal lattices, and r²SCAN relaxed its atoms and, with the alloy ordered, its period.", "method": "Plane-wave PAW DFT in our DFT code, with waves that fade out about a cutoff of 510 eV and end at 561, the one k-point (¼, ¼, ¼) and 0.01 eV of Gaussian smearing. The meta-GGA r²SCAN and the screened hybrid HSE06 each relaxed all the atoms, at a fixed lattice. The learned potential PET-MAD, which knows no charge, relaxed 64 starts near this site and proposed 32 forms. Rough neutral single points, and then the relaxed states' orbitals, suggested which charges could be stable with the Fermi level between about -0.2 and 1.1 eV on HSE06's scale below. No charge past ±4 was tried, nor past ±2 in a cell that differs from the clean one only by an O atom or an added H. r²SCAN relaxed the likeliest forms, and some that were built by rule, with the charge +2, +1, 0, −1, −2, −3 or −4. In each charge that it held, it also relaxed any new form among the lowest two that another learned potential found from those forms and 32 or more distortions. That search had two rounds, whose starts and forms are counted together, repeats included. The second had more and other distortions, and handed up to twice as many forms to r²SCAN. HSE06 relaxed the lowest of them and further starts, with the charge +2, +1, 0, −1 or −2. Each charge's lowest state was then solved again, in every functional, with a free spin and a search for lower electronic states. A charge counts only if it stays at the defect. Its periodic images are removed by this study's own solution of Komsa and Pasquarello's model, with a Gaussian charge and a fitted dipole between layers of calculated permittivity, lined up at the far atoms. As a check, HSE06 relaxed each state again in a cell of twice the area, without that search. A layer's band edges are calculated apart, in the same functional on a k-mesh, and lined up by the potential at its inner atoms. They are the bulk material's, and lack a thin layer's confinement, though a monolayer's are those of the lone sheet. A crystal's have r²SCAN's shift from spin–orbit coupling, which nothing else has, and a glass's lie in the tails of its bands. No energy has vibrations or temperature.", "known_errors": "Against 10 measured levels of dangling bonds at Si and SiC under SiO₂, HSE06 was 0.58 eV off on average (28% of the gap). That failed our check, as it did no better between like cases than predicting no change. On Si its +1/0 levels were on average 0.31 eV too low (28%), and its 0/−1 levels 0.13 eV too high (12%). On SiC those of a C adatom over a second-layer C, which may not be the measured centre, were 2.01 eV too high (62%). Against 46 measured levels of main-group defects in bulk crystals, placed in the middle of such stacks' channels, HSE06 gave a value for 43, and was 0.13 eV off on average (7% of the gap). That missed our marks, but beat predicting no change between like cases. Against 24 measured levels of transition metals placed likewise, HSE06 was 0.18 eV off on average (13% of the gap). That passed our check. Against 7 measured valence offsets of heterojunctions, HSE06 was 0.12 eV off on average (23% of their size). That missed our marks, but beat predicting no change between like cases. HSE06's isotropic hyperfine couplings were a median of 22% from 9 measured ones. That missed our marks, but beat predicting no change between like cases. A 4×4 k-mesh moved r²SCAN's formation energies of seven defects by up to 0.03 eV (about 1%) in a stack on Si that is 12 Å wide, and a Si vacancy's by 0.18 eV (about 5%) in one of 11 Å. The search for forms had one round unless the method says two, and it can miss a lower one, above all in a glass. After one round, a harder search put some charge over 0.1 eV lower in r²SCAN in 18 of 70 random defects, by 0.55 eV on average (19% of those formation energies) and up to 1.3. After two, a third round did so in 8 of 50 others, by 0.47 eV on average (23% of those formation energies) and up to 1.0. A state with fewer than two unpaired electrons had our DFT code's light search for lower electronic states, and its standard one lowered none of 180 such states. In 139 defects, VASP's r²SCAN levels on the same structures differed by 0.02 eV on average (0.8% of the first layer's HSE06 gap).", "notes": ["In HSE06 the conduction band of Si reaches into the gap of Si₀.₇₅Ge₀.₂₅, to 0.82 eV, so a level or a Fermi level over that lies in that band.", "At a level outside the gap of Si₀.₇₅Ge₀.₂₅, one of the two charges would in time give its carrier to those bands. It stays at the defect here, since this thin cell's gap is wider or its own atoms hold it."], "conventions": "Edges, levels and orbitals count from each functional's own valence edge of Si₀.₇₅Ge₀.₂₅, where that layer comes nearest to the defect. A formation energy has the Fermi level there, and exchanges atoms with Si. A solid element has its r²SCAN structure, a dense k-mesh, and no spin unless it's Cr, Mn, Fe, Co or Ni. Atoms keep their numbers in the clean stack. The near atoms' places count from the defect's centre, with z across the layers. Each is at its periodic image nearest that, so a bond may cross the cell's edge. An IAO charge is an atom's charge in our DFT code's intrinsic atomic orbitals. A distortion includes any shift of whole layers against each other, which so small a cell can exaggerate.", "the_site_in_the_clean_stack_in_HSE06": {"atoms": [{"atom": "Si180", "bonds_angstrom": ["Si 2.366", "Si 2.366", "Si 2.366", "Si 2.367"], "bond_angles_degrees": [109.0, 109.0, 109.0, 109.1, 110.3, 110.4], "iao_charge": 0.0}], "distances_between_its_neighbours_angstrom": [3.85, 3.85, 3.85, 3.86, 3.88, 3.89]}, "band_edges_eV": {"HSE06": {"Si₀.₇₅Ge₀.₂₅": {"valence": 0.0, "conduction": 1.01}, "Si": {"valence": -0.16, "conduction": 0.82}}, "HISS": {"Si₀.₇₅Ge₀.₂₅": {"valence": 0.0, "conduction": 1.27}, "Si": {"valence": -0.18, "conduction": 1.07}}, "TASK": {"Si₀.₇₅Ge₀.₂₅": {"valence": 0.0, "conduction": 0.94}, "Si": {"valence": -0.14, "conduction": 0.71}}, "r²SCAN": {"Si₀.₇₅Ge₀.₂₅": {"valence": 0.0, "conduction": 0.67}, "Si": {"valence": -0.14, "conduction": 0.47}}, "G₀W₀ from HSE06, in the bulk crystal, on HSE06's scale, with no like correction to the defect's levels": {"known_error": "G₀W₀'s edges aren't shown to be better than the hybrids'. It has no vertex terms or vibrations, its gap of Si is 1.41 eV, or 26% over the 1.12 measured at room temperature, and a start from r²SCAN made seven crystals' gaps 6 to 15% narrower.", "Si₀.₇₅Ge₀.₂₅": {"valence": -0.55, "conduction": 0.72}, "Si": {"valence": -0.71, "conduction": 0.55}}}, "lowest held charges as the Fermi level rises through the gap of Si₀.₇₅Ge₀.₂₅": {"HSE06": ["0", "−1", "−2"], "HISS": ["+1", "0", "−1", "−2"], "TASK": ["0", "−1", "−2"], "r²SCAN": ["0", "−1", "−2"]}, "charge_transition_levels": [{"charges": "+2/+1", "eV": {"HSE06": -0.13, "HISS": -0.08, "TASK": -0.29, "r²SCAN": -0.24}, "against Si₀.₇₅Ge₀.₂₅": {"under the valence edge": ["HSE06", "HISS", "TASK", "r²SCAN"]}, "in_HSE06": {"both_charges_can_be_the_lowest": true, "mass_weighted_distortion_angstrom_root_u": 1.7, "from the edges of Si₀.₇₅Ge₀.₂₅, eV": {"over_valence": -0.13, "under_conduction": 1.14}, "from the edges of Si, eV": {"over_valence": 0.03, "under_conduction": 0.95}, "at the fixed atoms of charge +2": {"vertical_level_eV": -0.04, "relaxation_energy_eV": 0.09}, "at the fixed atoms of charge +1": {"vertical_level_eV": -0.21, "relaxation_energy_eV": 0.08}, "eV in a cell of twice the area": -0.15}}, {"charges": "+1/0", "eV": {"HSE06": -0.05, "HISS": 0.28, "TASK": -0.23, "r²SCAN": -0.13}, "against Si₀.₇₅Ge₀.₂₅": {"under the valence edge": ["HSE06", "TASK", "r²SCAN"], "in the gap": ["HISS"]}, "in_HSE06": {"both_charges_can_be_the_lowest": true, "mass_weighted_distortion_angstrom_root_u": 5.5, "from the edges of Si₀.₇₅Ge₀.₂₅, eV": {"over_valence": -0.05, "under_conduction": 1.06}, "from the edges of Si, eV": {"over_valence": 0.11, "under_conduction": 0.87}, "at the fixed atoms of charge +1": {"vertical_level_eV": 0.08, "relaxation_energy_eV": 0.13}, "eV in a cell of twice the area": -0.08}}, {"charges": "0/−1", "eV": {"HSE06": 0.53, "HISS": 0.68, "TASK": 0.44, "r²SCAN": 0.34}, "against Si₀.₇₅Ge₀.₂₅": {"in the gap": ["HSE06", "HISS", "TASK", "r²SCAN"]}, "in_HSE06": {"both_charges_can_be_the_lowest": true, "mass_weighted_distortion_angstrom_root_u": 3.4, "from the edges of Si₀.₇₅Ge₀.₂₅, eV": {"over_valence": 0.53, "under_conduction": 0.48}, "from the edges of Si, eV": {"over_valence": 0.69, "under_conduction": 0.29}, "at the fixed atoms of charge 0": {"vertical_level_eV": 0.73, "relaxation_energy_eV": 0.2}, "at the fixed atoms of charge −1": {"vertical_level_eV": 0.38, "relaxation_energy_eV": 0.15}, "eV in a cell of twice the area": 0.54}}, {"charges": "−1/−2", "eV": {"HSE06": 0.77, "HISS": 1.11, "TASK": 0.6, "r²SCAN": 0.56}, "against Si₀.₇₅Ge₀.₂₅": {"in the gap": ["HSE06", "HISS", "TASK", "r²SCAN"]}, "in_HSE06": {"both_charges_can_be_the_lowest": true, "mass_weighted_distortion_angstrom_root_u": 6.2, "note": "The two charges differ in their bonds, so the distortion and any relaxation energy include that rebonding, which may have a barrier.", "from the edges of Si₀.₇₅Ge₀.₂₅, eV": {"over_valence": 0.77, "under_conduction": 0.24}, "from the edges of Si, eV": {"over_valence": 0.93, "under_conduction": 0.05}, "at the fixed atoms of charge −1": {"vertical_level_eV": 1.04, "relaxation_energy_eV": 0.27}, "at the fixed atoms of charge −2": {"vertical_level_eV": 0.5, "relaxation_energy_eV": 0.27}, "eV in a cell of twice the area": 0.78}}], "U = E(q+1) + E(q−1) − 2E(q), in eV, by q": {"+1": {"HSE06": 0.08, "HISS": 0.36, "TASK": 0.07, "r²SCAN": 0.11}, "0": {"HSE06": 0.58, "HISS": 0.4, "TASK": 0.66, "r²SCAN": 0.46}, "−1": {"HSE06": 0.24, "HISS": 0.43, "TASK": 0.16, "r²SCAN": 0.23}}, "charge_states": [{"charge": "+2", "formation_energy_eV": {"HSE06": 4.45, "HISS": 4.66, "r²SCAN": 4.41}, "in_HSE06": {"net_spin_moment_mu_B": 0, "atoms": [{"atom": "Si190", "bonds_angstrom": {"Si173": 2.347, "Si196": 2.353, "Si192": 2.355}, "bond_angles_degrees": [111.2, 111.3, 112.3], "iao_charge": 0.03, "iao_charge_in_the_clean_stack": 0.0}, {"atom": "Si170", "bonds_angstrom": {"Si172": 2.35, "Si160": 2.353, "Si152": 2.356}, "bond_angles_degrees": [111.2, 111.5, 112.4], "iao_charge": 0.04, "iao_charge_in_the_clean_stack": 0.0}, {"atom": "Si165", "bonds_angstrom": {"Si171": 2.351, "Si156": 2.356, "Si155": 2.357}, "bond_angles_degrees": [111.4, 111.6, 112.7], "iao_charge": 0.05, "iao_charge_in_the_clean_stack": 0.0}, {"atom": "Si185", "bonds_angstrom": {"Si175": 2.348, "Si200": 2.352, "Si195": 2.355}, "bond_angles_degrees": [111.7, 111.7, 112.5], "iao_charge": 0.05, "iao_charge_in_the_clean_stack": 0.0}], "distances_across_the_defect_angstrom": {"Si190–Si165": 3.95, "Si190–Si170": 3.96, "Si170–Si185": 3.96, "Si165–Si185": 3.98, "Si170–Si165": 4.01, "Si190–Si185": 4.01}, "largest_move_of_a_host_atom_angstrom": {"within 5 Å": 0.08, "beyond": 0.02}, "localised_orbitals": [{"eV": 0.05, "spin": "both", "filling": 0.0, "share_on_the_near_atoms": 0.63, "largest_shares": {"Si165": 0.19, "Si170": 0.18, "Si185": 0.04, "Si190": 0.04}}, {"eV": 0.06, "spin": "both", "filling": 0.0, "share_on_the_near_atoms": 0.62, "largest_shares": {"Si185": 0.19, "Si190": 0.16, "Si165": 0.05, "Si170": 0.04}}, {"eV": 0.16, "spin": "both", "filling": 0.0, "share_on_the_near_atoms": 0.63, "largest_shares": {"Si190": 0.13, "Si170": 0.12, "Si185": 0.1, "Si165": 0.1}}], "included_correction_for_periodic_images_eV": 0.16, "near_atoms_angstrom": {"Si190": [1.9, 0.64, 1.37], "Si170": [0.63, -1.9, -1.38], "Si165": [-0.63, 1.9, -1.39], "Si185": [-1.91, -0.65, 1.39], "Si192": [2.43, -1.25, 2.68], "Si155": [-2.46, 1.18, -2.69], "Si152": [2.46, -1.19, -2.69], "Si195": [-2.43, 1.25, 2.69], "Si196": [1.19, 2.46, 2.69], "Si160": [-1.25, -2.44, -2.69], "Si156": [1.26, 2.43, -2.69], "Si200": [-1.19, -2.47, 2.69], "Si171": [-1.23, 3.68, 0.03], "Si173": [3.68, 1.23, -0.03], "Si172": [1.23, -3.68, 0.03], "Si175": [-3.68, -1.24, -0.03], "Si150": [1.85, 0.62, -4.07]}}, "change of HSE06's formation energy in a cell of twice the area, eV": 0.05}, {"charge": "+1", "formation_energy_eV": {"HSE06": 4.32, "HISS": 4.58, "r²SCAN": 4.17}, "in_HSE06": {"net_spin_moment_mu_B": 1, "atoms": [{"atom": "Si190", "bonds_angstrom": {"Si192": 2.354, "Si173": 2.358, "Si196": 2.369}, "bond_angles_degrees": [109.3, 110.4, 111.4], "iao_charge": 0.05, "iao_charge_in_the_clean_stack": 0.0}, {"atom": "Si170", "bonds_angstrom": {"Si172": 2.341, "Si152": 2.378, "Si160": 2.383}, "bond_angles_degrees": [107.2, 108.8, 109.0], "iao_charge": -0.05, "iao_charge_in_the_clean_stack": 0.0}, {"atom": "Si165", "bonds_angstrom": {"Si171": 2.337, "Si155": 2.366, "Si156": 2.371}, "bond_angles_degrees": [108.9, 109.4, 109.5], "iao_charge": -0.07, "iao_charge_in_the_clean_stack": 0.0}, {"atom": "Si185", "bonds_angstrom": {"Si175": 2.356, "Si200": 2.357, "Si195": 2.362}, "bond_angles_degrees": [110.1, 111.1, 112.0], "iao_charge": 0.07, "iao_charge_in_the_clean_stack": 0.0}], "distances_across_the_defect_angstrom": {"Si190–Si170": 3.73, "Si170–Si185": 3.78, "Si190–Si165": 3.83, "Si165–Si185": 3.85, "Si170–Si165": 3.9, "Si190–Si185": 3.91}, "largest_move_of_a_host_atom_angstrom": {"within 5 Å": 0.11, "beyond": 0.05}, "hirshfeld_spins": {"Si165": 0.39, "Si170": 0.28}, "hyperfine_couplings_MHz": [{"atom": "Si165", "isotope": "Si-29", "isotropic": -284.3, "principal_values": [-380.3, -237.1, -235.4]}, {"atom": "Si170", "isotope": "Si-29", "isotropic": -217.2, "principal_values": [-285.2, -184.3, -182.1]}, {"atom": "Si185", "isotope": "Si-29", "isotropic": 21.7, "principal_values": [11.9, 12.5, 40.6]}, {"atom": "Si190", "isotope": "Si-29", "isotropic": 18.4, "principal_values": [9.6, 10.4, 35.1]}], "localised_orbitals": [{"eV": -0.28, "spin": "up", "filling": 1.0, "share_on_the_near_atoms": 0.47, "largest_shares": {"Si165": 0.17, "Si170": 0.11, "Si171": 0.03}}, {"eV": 0.15, "spin": "down", "filling": 0.0, "share_on_the_near_atoms": 0.62, "largest_shares": {"Si185": 0.22, "Si190": 0.19, "Si175": 0.04, "Si173": 0.03}}, {"eV": 0.28, "spin": "up", "filling": 0.0, "share_on_the_near_atoms": 0.63, "largest_shares": {"Si185": 0.21, "Si190": 0.13, "Si170": 0.07, "Si165": 0.04}}, {"eV": 0.32, "spin": "up", "filling": 0.0, "share_on_the_near_atoms": 0.64, "largest_shares": {"Si190": 0.21, "Si185": 0.15, "Si170": 0.06, "Si165": 0.03}}], "included_correction_for_periodic_images_eV": 0.04, "near_atoms_angstrom": {"Si170": [0.62, -1.83, -1.24], "Si190": [1.85, 0.58, 1.33], "Si165": [-0.63, 1.86, -1.3], "Si185": [-1.86, -0.64, 1.35], "Si160": [-1.21, -2.41, -2.64], "Si196": [1.18, 2.43, 2.65], "Si152": [2.43, -1.21, -2.65], "Si195": [-2.42, 1.24, 2.66], "Si156": [1.21, 2.44, -2.67], "Si155": [-2.44, 1.22, -2.68], "Si192": [2.44, -1.26, 2.67], "Si200": [-1.19, -2.47, 2.68], "Si173": [3.67, 1.21, -0.04], "Si175": [-3.67, -1.22, -0.04], "Si172": [1.25, -3.71, 0.01], "Si171": [-1.25, 3.71, 0.0], "Si150": [1.83, 0.62, -4.03]}}, "change of HSE06's formation energy in a cell of twice the area, eV": 0.04}, {"charge": "0", "formation_energy_eV": {"HSE06": 4.26, "HISS": 4.86, "r²SCAN": 4.05}, "in_HSE06": {"net_spin_moment_mu_B": 0, "atoms": [{"atom": "Si190", "bonds_angstrom": {"Si173": 2.362, "Si192": 2.363, "Si196": 2.511}, "bond_angles_degrees": [99.9, 101.9, 107.8], "iao_charge": -0.02, "iao_charge_in_the_clean_stack": 0.0}, {"atom": "Si170", "bonds_angstrom": {"Si152": 2.359, "Si172": 2.364, "Si160": 2.5}, "bond_angles_degrees": [100.2, 101.2, 107.8], "iao_charge": -0.03, "iao_charge_in_the_clean_stack": 0.0}, {"atom": "Si165", "bonds_angstrom": {"Si155": 2.36, "Si171": 2.364, "Si156": 2.502}, "bond_angles_degrees": [100.3, 101.5, 108.0], "iao_charge": -0.02, "iao_charge_in_the_clean_stack": 0.0}, {"atom": "Si185", "bonds_angstrom": {"Si175": 2.362, "Si195": 2.363, "Si200": 2.51}, "bond_angles_degrees": [100.0, 101.9, 108.0], "iao_charge": -0.02, "iao_charge_in_the_clean_stack": 0.0}], "distances_across_the_defect_angstrom": {"Si190–Si170": 3.01, "Si165–Si185": 3.03, "Si190–Si165": 3.57, "Si170–Si185": 3.57, "Si190–Si185": 3.6, "Si170–Si165": 3.63}, "largest_move_of_a_host_atom_angstrom": {"within 5 Å": 0.43, "beyond": 0.16}, "localised_orbitals": [{"eV": 0.74, "spin": "both", "filling": 0.0, "share_on_the_near_atoms": 0.63, "largest_shares": {"Si185": 0.12, "Si165": 0.11, "Si190": 0.08, "Si170": 0.08}}, {"eV": 0.82, "spin": "both", "filling": 0.0, "share_on_the_near_atoms": 0.62, "largest_shares": {"Si190": 0.11, "Si170": 0.11, "Si185": 0.08, "Si165": 0.08}}], "included_correction_for_periodic_images_eV": 0.0, "near_atoms_angstrom": {"Si190": [1.77, 0.32, 1.05], "Si185": [-1.77, -0.33, 1.05], "Si170": [0.8, -1.62, -1.04], "Si165": [-0.8, 1.63, -1.05], "Si196": [1.17, 2.28, 2.5], "Si160": [-1.11, -2.32, -2.5], "Si156": [1.12, 2.32, -2.5], "Si200": [-1.17, -2.29, 2.5], "Si155": [-2.48, 1.22, -2.66], "Si152": [2.48, -1.23, -2.65], "Si192": [2.48, -1.27, 2.65], "Si195": [-2.48, 1.26, 2.65], "Si173": [3.69, 1.17, -0.02], "Si175": [-3.69, -1.18, -0.02], "Si171": [-1.29, 3.68, 0.02], "Si172": [1.29, -3.68, 0.02], "Si150": [1.83, 0.61, -3.98]}}, "change of HSE06's formation energy in a cell of twice the area, eV": 0.01, "higher_forms_without_the_electronic_search": {"r²SCAN": [{"eV_higher": 0.04, "net_spin_moment_mu_B": 0}, {"eV_higher": 0.32, "net_spin_moment_mu_B": 0}]}}, {"charge": "−1", "formation_energy_eV": {"HSE06": 4.79, "HISS": 5.54, "r²SCAN": 4.38}, "in_HSE06": {"net_spin_moment_mu_B": 1, "atoms": [{"atom": "Si190", "bonds_angstrom": {"Si173": 2.385, "Si192": 2.389, "Si196": 2.529}, "bond_angles_degrees": [97.6, 99.2, 106.1], "iao_charge": 0.03, "iao_charge_in_the_clean_stack": 0.0}, {"atom": "Si170", "bonds_angstrom": {"Si172": 2.381, "Si152": 2.383, "Si160": 2.52}, "bond_angles_degrees": [98.2, 99.3, 107.0], "iao_charge": 0.02, "iao_charge_in_the_clean_stack": 0.0}, {"atom": "Si165", "bonds_angstrom": {"Si171": 2.351, "Si155": 2.363, "Si156": 2.408}, "bond_angles_degrees": [103.4, 103.8, 104.1], "iao_charge": -0.17, "iao_charge_in_the_clean_stack": 0.0}, {"atom": "Si185", "bonds_angstrom": {"Si175": 2.35, "Si195": 2.361, "Si200": 2.409}, "bond_angles_degrees": [103.9, 104.8, 105.3], "iao_charge": -0.15, "iao_charge_in_the_clean_stack": 0.0}], "distances_across_the_defect_angstrom": {"Si190–Si170": 2.8, "Si165–Si185": 3.42, "Si190–Si165": 3.44, "Si170–Si185": 3.5, "Si190–Si185": 3.54, "Si170–Si165": 3.56}, "largest_move_of_a_host_atom_angstrom": {"within 5 Å": 0.54, "beyond": 0.21}, "hirshfeld_spins": {"Si185": 0.26, "Si165": 0.2, "Si200": 0.06, "Si156": 0.05}, "hyperfine_couplings_MHz": [{"atom": "Si185", "isotope": "Si-29", "isotropic": -363.4, "principal_values": [-422.1, -335.7, -332.3]}, {"atom": "Si165", "isotope": "Si-29", "isotropic": -325.5, "principal_values": [-370.6, -304.7, -301.1]}, {"atom": "Si156", "isotope": "Si-29", "isotropic": -44.7, "principal_values": [-55.9, -40.1, -38.1]}, {"atom": "Si200", "isotope": "Si-29", "isotropic": -42.3, "principal_values": [-53.0, -37.9, -35.8]}], "localised_orbitals": [{"eV": -0.03, "spin": "up", "filling": 1.0, "share_on_the_near_atoms": 0.53, "largest_shares": {"Si185": 0.1, "Si165": 0.09, "Si170": 0.06, "Si190": 0.06}}, {"eV": 0.19, "spin": "down", "filling": 1.0, "share_on_the_near_atoms": 0.63, "largest_shares": {"Si165": 0.15, "Si185": 0.12, "Si170": 0.06, "Si190": 0.05}}, {"eV": 0.36, "spin": "up", "filling": 1.0, "share_on_the_near_atoms": 0.62, "largest_shares": {"Si165": 0.18, "Si185": 0.17, "Si156": 0.05, "Si200": 0.05}}, {"eV": 1.06, "spin": "down", "filling": 0.0, "share_on_the_near_atoms": 0.62, "largest_shares": {"Si185": 0.16, "Si165": 0.13, "Si190": 0.05, "Si170": 0.05}}, {"eV": 1.14, "spin": "up", "filling": 0.0, "share_on_the_near_atoms": 0.41, "largest_shares": {"Si190": 0.11, "Si170": 0.1, "Si196": 0.05, "Si160": 0.04}}, {"eV": 1.22, "spin": "down", "filling": 0.0, "share_on_the_near_atoms": 0.37, "largest_shares": {"Si190": 0.09, "Si170": 0.09, "Si160": 0.03, "Si196": 0.03}}], "included_correction_for_periodic_images_eV": 0.05, "near_atoms_angstrom": {"Si190": [1.68, 0.28, 0.96], "Si170": [0.8, -1.55, -0.97], "Si165": [-0.63, 1.71, -1.15], "Si185": [-1.75, -0.52, 1.19], "Si196": [1.14, 2.24, 2.46], "Si160": [-1.1, -2.27, -2.46], "Si156": [1.15, 2.44, -2.6], "Si200": [-1.24, -2.4, 2.61], "Si192": [2.43, -1.27, 2.62], "Si155": [-2.42, 1.27, -2.63], "Si152": [2.48, -1.19, -2.63], "Si195": [-2.49, 1.19, 2.64], "Si173": [3.66, 1.18, -0.04], "Si172": [1.26, -3.66, 0.03], "Si175": [-3.68, -1.2, 0.03], "Si171": [-1.27, 3.67, -0.04], "Si150": [1.85, 0.65, -3.99]}}, "change of HSE06's formation energy in a cell of twice the area, eV": 0.01, "higher_forms_without_the_electronic_search": {"r²SCAN": [{"eV_higher": 0.03, "net_spin_moment_mu_B": 1}]}}, {"charge": "−2", "formation_energy_eV": {"HSE06": 5.56, "HISS": 6.64, "r²SCAN": 4.95}, "in_HSE06": {"net_spin_moment_mu_B": 0, "atoms": [{"atom": "Si190", "bonds_angstrom": {"Si170": 2.637}, "iao_charge": 0.11, "iao_charge_in_the_clean_stack": 0.0}, {"atom": "Si170", "bonds_angstrom": {"Si172": 2.365, "Si152": 2.369, "Si160": 2.45, "Si190": 2.637}, "bond_angles_degrees": [100.4, 102.6, 105.9, 107.6, 108.3, 130.4], "iao_charge": -0.08, "iao_charge_in_the_clean_stack": 0.0}, {"atom": "Si165", "bonds_angstrom": {"Si171": 2.366, "Si156": 2.37, "Si155": 2.441}, "bond_angles_degrees": [99.7, 102.6, 108.0], "iao_charge": -0.09, "iao_charge_in_the_clean_stack": 0.0}, {"atom": "Si185", "bonds_angstrom": {"Si200": 2.366, "Si195": 2.366, "Si175": 2.431}, "bond_angles_degrees": [99.9, 100.4, 108.4], "iao_charge": -0.13, "iao_charge_in_the_clean_stack": 0.0}, {"atom": "Si173", "bonds_angstrom": {"Si162": 2.365, "Si166": 2.366, "Si183": 2.43}, "bond_angles_degrees": [99.8, 100.5, 108.6], "iao_charge": -0.12, "iao_charge_in_the_clean_stack": 0.0}], "distances_across_the_defect_angstrom": {"Si190–Si170": 2.64, "Si190–Si165": 2.65, "Si190–Si185": 2.71, "Si165–Si185": 3.57, "Si170–Si185": 3.57, "Si170–Si165": 3.61}, "new_bonds_angstrom": {"Si170–Si190": 2.64}, "broken_bonds_angstrom": {"Si173–Si190": 2.7}, "largest_move_of_a_host_atom_angstrom": {"within 5 Å": 1.18, "beyond": 0.25}, "localised_orbitals": [{"eV": 0.45, "spin": "both", "filling": 1.0, "share_on_the_near_atoms": 0.55, "largest_shares": {"Si196": 0.11, "Si170": 0.11, "Si165": 0.07, "Si192": 0.07}}, {"eV": 0.52, "spin": "both", "filling": 1.0, "share_on_the_near_atoms": 0.55, "largest_shares": {"Si185": 0.13, "Si173": 0.13, "Si165": 0.06, "Si192": 0.06}}], "included_correction_for_periodic_images_eV": 0.19, "near_atoms_angstrom": {"Si190": [0.93, 0.31, 0.68], "Si170": [0.78, -1.64, -1.1], "Si165": [-0.38, 1.77, -1.1], "Si185": [-1.56, -0.52, 1.36], "Si196": [1.08, 2.26, 2.45], "Si192": [2.23, -1.16, 2.45], "Si173": [3.41, 1.13, 0.0], "Si160": [-1.08, -2.34, -2.53], "Si155": [-2.28, 1.23, -2.53], "Si175": [-3.52, -1.17, 0.09], "Si200": [-1.26, -2.44, 2.71], "Si156": [1.26, 2.49, -2.67], "Si152": [2.51, -1.23, -2.66], "Si195": [-2.5, 1.19, 2.7], "Si171": [-1.23, 3.69, -0.01], "Si172": [1.27, -3.68, 0.0], "Si150": [1.89, 0.63, -4.0], "Si166": [3.11, 3.05, -1.35], "Si162": [4.35, -0.58, -1.34], "Si183": [5.37, 1.78, 1.27]}}, "change of HSE06's formation energy in a cell of twice the area, eV": 0.02, "higher_forms_without_the_electronic_search": {"r²SCAN": [{"eV_higher": 0.07, "net_spin_moment_mu_B": 0}]}}], "charges_tried_and_not_held": {"r²SCAN": {"−3": "an electron lay in the stack's own empty states, wholly or in part", "−4": "an electron lay in the stack's own empty states, wholly or in part"}}, "agreement_of_the_functionals": {"formation_energies_of_one_sign": "5 of 5"}, "run_times": ["r²SCAN relaxation in our DFT code, 69 runs (239 to 240 atoms): 56 to 2,295 s each on 16 vCPUs (AMD EPYC, AMD EPYC 9755, Intel Xeon, Intel Xeon 6975P-C).", "search of the defect's forms with the learned potential PET-MAD, 2 runs (239 atoms): 197 to 230 s each on 16 vCPUs (Intel Xeon).", "r²SCAN single point with a search for lower states in our DFT code, 6 runs (239 to 240 atoms): 108 to 902 s each on 16 vCPUs (AMD EPYC, Intel Xeon, Intel Xeon 6975P-C).", "r²SCAN rough single points on the proposed forms in our DFT code, 5 runs (239 atoms): 125 to 198 s each on 16 vCPUs (AMD EPYC 9755, Intel Xeon).", "relaxations with a learned potential, and not DFT, 10 runs (239 atoms): 5 to 11 s each on one shared H100.", "HSE06 relaxation in our DFT code (240 atoms): 16 s on one H200.", "HSE06 single point with a search for lower states in our DFT code (240 atoms): 34 s on one H200.", "HSE06 relaxation in our DFT code, 4 runs (239 atoms): 421 to 980 s each on 16 vCPUs (AMD EPYC, AMD EPYC 9755, Intel Xeon).", "HSE06 relaxation in our DFT code, 2 runs (239 atoms): 391 to 469 s each on 32 vCPUs (AMD EPYC).", "HSE06 single point with a search for lower states in our DFT code, 12 runs (239 atoms): 726 to 5,349 s each on 32 vCPUs (AMD EPYC, Intel Xeon).", "HISS single point with a search for lower states in our DFT code, 5 runs (239 atoms): 723 to 3,886 s each on 32 vCPUs (AMD EPYC, Intel Xeon).", "HISS single point with a search for lower states in our DFT code (240 atoms): 56 s on one H200.", "TASK single point with a search for lower states in our DFT code, 6 runs (239 to 240 atoms): 107 to 923 s each on 16 vCPUs (AMD EPYC, Intel Xeon).", "HSE06 relaxation in our DFT code, 6 runs (479 to 480 atoms): 31 to 89 s each on one H100."]}